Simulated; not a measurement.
{"formula": "K2MnBr6", "space_group": "P2_1/c", "property": "Bader charges", "method": {"name": "r²SCAN+U+rVV10 (U = 1.7 eV on Mn), with Bader's analysis of the density", "program": "our DFT code", "known_error": "In our tests on over 100 crystals, our DFT code's and VASP's mean charges of an element differed by 0.01 e in the median, and by about 0.3 e at most, in perchlorates, where our DFT code's match a calculation with all the electrons."}, "notes": ["A Bader charge is not an oxidation state: in a salt it's usually smaller, and in an alloy it also counts how the atoms share the space.", "Our own script averages the atoms' charges, and gives any maximum of the density on a bond between two like atoms of a non-metal or metalloid to those atoms.", "The remaining notes are on the crystal's structure and ground state.", "In our tests on five chlorides and bromides, the gap in r²SCAN with a U was up to 1.5 eV too narrow.", "r²SCAN+U+rVV10 can choose the wrong magnetic order, or give one to a crystal that really has none."], "values": {"mean_charges_e": {"K": 0.87, "Mn": 1.43, "Br": -0.53}, "mean_basin_volumes_Å3": {"K": 21.6, "Mn": 9.7, "Br": 35.0}}, "structure": {"cell": {"a": 7.072, "b": 7.08, "c": 12.717, "beta": 124.42}, "sites": [["K", "4e", 0.239, 0.0262, 0.7505], ["Mn", "2a", 0, 0, 0], ["Br", "4e", 0.1995, 0.2195, 0.4911], ["Br", "4e", 0.2644, 0.7088, 0.4846], ["Br", "4e", 0.2652, 0.5069, 0.7361]], "relaxed_in": "r²SCAN+U+rVV10 (U = 1.7 eV on Mn)", "starting_structure": "a guess, made by putting other elements into another crystal's structure, and relaxing or resizing it with learned potentials"}, "ground_state": {"method": "r²SCAN+U+rVV10", "program": "our DFT code", "energy_above_hull_meV_per_atom": 45, "magnetic_order": "ferromagnetic"}, "run_times": {"this_property": ["Our DFT code, r²SCAN+U+rVV10 single point with Bader charges (18 atoms, 96 k-points, spin-polarised): 1.9 min on 16 vCPUs (Intel Xeon)."]}}